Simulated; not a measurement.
{"series": "On β-ZrF₄(100) with one added ZrF₄ unit, SiL₄ hands one L to one Zr atom, and leaves with one of the surface's halogen atoms", "what_changes": "the ligand L", "about": "These values are gathered from the members' own records, and the series may have further members that aren't given here. A pair of members is compared in the methods that have both. The methods disagree on it if two put it in opposite orders, each by more than any stated margin, and it's otherwise too close to tell if one is within that margin. Signs are counted likewise. A percentage is null where the mean size is within the margin. Agreement between methods doesn't show that they're right.", "quantities": [{"quantity": "the barrier from the lowest earlier minimum on the surface to the saddle, in eV", "methods_and_checks": ["A model of a step in thermal atomic layer etching. Materials and reagents are varied systematically, so this pair needn't be a known or workable etch. A star marks what is bound to the surface. Each gas is the one written molecule, though some would condense or form dimers, as those of Al and Ga do strongly. Plane-wave PAW DFT on slabs in the DFT code, with no zero-point terms. A learned potential proposed the structures, r²SCAN+rVV10 converged them, and any other method is a single point on those. This sort missed our check against the temperatures at which chlorosilanes begin to exchange Cl for F on fluoride powders, which tests only an order. Over 14 cases, the path's highest point over the free reagent in r²SCAN+rVV10 put 16 of 22 like pairs (73%) in the measured order, where the mark was 75% and chance gives 50%. No other reagent or sort of surface was tested. Si(CH₃)₄, which doesn't react, lay above SiCl₄ on 5 of the 5 fluorides that have both values, where the mark was 5 of 6. No single step's measured barrier was found. RPBE has no dispersion term, so can put a state that dispersion binds, as it does a large adsorbed molecule, far too high. The methods' agreement is therefore also counted without it. A search with twice the effort and another seed led DFT to a highest saddle or a product over 0.1 eV lower in 8 of 28 repeated cases (by up to 1.19 eV), and to another sort of outcome in 3. On bare oxides alone, it found a lower one in 4 of 7. "], "members": [{"member": "CH₃", "note": "F* + Si(CH₃)₄ → CH₃* + SiF(CH₃)₃. Si goes to a terminal F of the same Zr atom. Its starting surface lies 0.1 eV above its lowest form. Its own record lists a doubt. It counts from the gas bound at another site.", "r²SCAN+rVV10": 1.63, "HSE06-D3(BJ)": 1.64, "rev-vdW-DF2": 1.54, "RPBE": 1.53, "ωB97M-V": 1.62}, {"member": "Cl", "note": "F* + SiCl₄ → Cl* + SiFCl₃. Si goes to a terminal F of the same Zr atom. Its starting surface lies 0.1 eV above its lowest form. Its own record lists a doubt. It counts from the gas bound at another site.", "r²SCAN+rVV10": 0.76, "HSE06-D3(BJ)": 0.76, "rev-vdW-DF2": 0.7, "RPBE": 0.31, "ωB97M-V": 0.84}], "agreement": {"margin": 0.03, "all methods but RPBE": {"on_each_member's_sign": {"agree": 2, "disagree": 0}, "on_each_pair's_order": {"agree": 1, "disagree": 0}}, "all methods": {"on_each_member's_sign": {"agree": 2, "disagree": 0}, "on_each_pair's_order": {"agree": 1, "disagree": 0}}, "HSE06-D3(BJ) against r²SCAN+rVV10": {"on_each_member's_sign": {"agree": 2, "disagree": 0}, "on_each_pair's_order": {"agree": 1, "disagree": 0}, "mean_difference": 0.005, "mean_absolute_difference_as_percent_of_the_mean_size": 0.4, "mean_absolute_difference_in_changes_between_members_as_percent_of_their_mean_size": 1.1}, "rev-vdW-DF2 against r²SCAN+rVV10": {"on_each_member's_sign": {"agree": 2, "disagree": 0}, "on_each_pair's_order": {"agree": 1, "disagree": 0}, "mean_difference": -0.075, "mean_absolute_difference_as_percent_of_the_mean_size": 6.3, "mean_absolute_difference_in_changes_between_members_as_percent_of_their_mean_size": 3.4}, "ωB97M-V against r²SCAN+rVV10": {"on_each_member's_sign": {"agree": 2, "disagree": 0}, "on_each_pair's_order": {"agree": 1, "disagree": 0}, "mean_difference": 0.035, "mean_absolute_difference_as_percent_of_the_mean_size": 3.8, "mean_absolute_difference_in_changes_between_members_as_percent_of_their_mean_size": 10.3}, "RPBE against r²SCAN+rVV10": {"on_each_member's_sign": {"agree": 2, "disagree": 0}, "on_each_pair's_order": {"agree": 1, "disagree": 0}, "mean_difference": -0.275, "mean_absolute_difference_as_percent_of_the_mean_size": 23.0, "mean_absolute_difference_in_changes_between_members_as_percent_of_their_mean_size": 40.2}}}, {"quantity": "the largest rise on the whole way from the reactants to the products, any desorption included, in eV", "methods_and_checks": ["A model of a step in thermal atomic layer etching. Materials and reagents are varied systematically, so this pair needn't be a known or workable etch. A star marks what is bound to the surface. Each gas is the one written molecule, though some would condense or form dimers, as those of Al and Ga do strongly. Plane-wave PAW DFT on slabs in the DFT code, with no zero-point terms. A learned potential proposed the structures, r²SCAN+rVV10 converged them, and any other method is a single point on those. This sort missed our check against the temperatures at which chlorosilanes begin to exchange Cl for F on fluoride powders, which tests only an order. Over 14 cases, the path's highest point over the free reagent in r²SCAN+rVV10 put 16 of 22 like pairs (73%) in the measured order, where the mark was 75% and chance gives 50%. No other reagent or sort of surface was tested. Si(CH₃)₄, which doesn't react, lay above SiCl₄ on 5 of the 5 fluorides that have both values, where the mark was 5 of 6. No single step's measured barrier was found. RPBE has no dispersion term, so can put a state that dispersion binds, as it does a large adsorbed molecule, far too high. The methods' agreement is therefore also counted without it. A search with twice the effort and another seed led DFT to a highest saddle or a product over 0.1 eV lower in 8 of 28 repeated cases (by up to 1.19 eV), and to another sort of outcome in 3. On bare oxides alone, it found a lower one in 4 of 7. "], "members": [{"member": "CH₃", "note": "F* + Si(CH₃)₄ → CH₃* + SiF(CH₃)₃. Si goes to a terminal F of the same Zr atom. Its starting surface lies 0.1 eV above its lowest form. Its own record lists a doubt. It counts from the gas bound at another site.", "r²SCAN+rVV10": 1.63, "HSE06-D3(BJ)": 1.64, "rev-vdW-DF2": 1.54, "RPBE": 2.1, "ωB97M-V": 1.62}, {"member": "Cl", "note": "F* + SiCl₄ → Cl* + SiFCl₃. Si goes to a terminal F of the same Zr atom. Its starting surface lies 0.1 eV above its lowest form. Its own record lists a doubt. It counts from the gas bound at another site.", "r²SCAN+rVV10": 0.76, "HSE06-D3(BJ)": 0.76, "rev-vdW-DF2": 0.7, "RPBE": 1.04, "ωB97M-V": 0.84}], "agreement": {"margin": 0.03, "all methods but RPBE": {"on_each_member's_sign": {"agree": 2, "disagree": 0}, "on_each_pair's_order": {"agree": 1, "disagree": 0}}, "all methods": {"on_each_member's_sign": {"agree": 2, "disagree": 0}, "on_each_pair's_order": {"agree": 1, "disagree": 0}}, "HSE06-D3(BJ) against r²SCAN+rVV10": {"on_each_member's_sign": {"agree": 2, "disagree": 0}, "on_each_pair's_order": {"agree": 1, "disagree": 0}, "mean_difference": 0.005, "mean_absolute_difference_as_percent_of_the_mean_size": 0.4, "mean_absolute_difference_in_changes_between_members_as_percent_of_their_mean_size": 1.1}, "rev-vdW-DF2 against r²SCAN+rVV10": {"on_each_member's_sign": {"agree": 2, "disagree": 0}, "on_each_pair's_order": {"agree": 1, "disagree": 0}, "mean_difference": -0.075, "mean_absolute_difference_as_percent_of_the_mean_size": 6.3, "mean_absolute_difference_in_changes_between_members_as_percent_of_their_mean_size": 3.4}, "ωB97M-V against r²SCAN+rVV10": {"on_each_member's_sign": {"agree": 2, "disagree": 0}, "on_each_pair's_order": {"agree": 1, "disagree": 0}, "mean_difference": 0.035, "mean_absolute_difference_as_percent_of_the_mean_size": 3.8, "mean_absolute_difference_in_changes_between_members_as_percent_of_their_mean_size": 10.3}, "RPBE against r²SCAN+rVV10": {"on_each_member's_sign": {"agree": 2, "disagree": 0}, "on_each_pair's_order": {"agree": 1, "disagree": 0}, "mean_difference": 0.375, "mean_absolute_difference_as_percent_of_the_mean_size": 31.4, "mean_absolute_difference_in_changes_between_members_as_percent_of_their_mean_size": 21.8}}}, {"quantity": "the saddle's energy from the gas, in eV", "methods_and_checks": ["A model of a step in thermal atomic layer etching. Materials and reagents are varied systematically, so this pair needn't be a known or workable etch. A star marks what is bound to the surface. Each gas is the one written molecule, though some would condense or form dimers, as those of Al and Ga do strongly. Plane-wave PAW DFT on slabs in the DFT code, with no zero-point terms. A learned potential proposed the structures, r²SCAN+rVV10 converged them, and any other method is a single point on those. This sort missed our check against the temperatures at which chlorosilanes begin to exchange Cl for F on fluoride powders, which tests only an order. Over 14 cases, the path's highest point over the free reagent in r²SCAN+rVV10 put 16 of 22 like pairs (73%) in the measured order, where the mark was 75% and chance gives 50%. No other reagent or sort of surface was tested. Si(CH₃)₄, which doesn't react, lay above SiCl₄ on 5 of the 5 fluorides that have both values, where the mark was 5 of 6. No single step's measured barrier was found. RPBE has no dispersion term, so can put a state that dispersion binds, as it does a large adsorbed molecule, far too high. The methods' agreement is therefore also counted without it. A search with twice the effort and another seed led DFT to a highest saddle or a product over 0.1 eV lower in 8 of 28 repeated cases (by up to 1.19 eV), and to another sort of outcome in 3. On bare oxides alone, it found a lower one in 4 of 7. "], "members": [{"member": "CH₃", "note": "F* + Si(CH₃)₄ → CH₃* + SiF(CH₃)₃. Si goes to a terminal F of the same Zr atom. Its starting surface lies 0.1 eV above its lowest form. Its own record lists a doubt.", "r²SCAN+rVV10": 1.07, "HSE06-D3(BJ)": 1.08, "rev-vdW-DF2": 1.19, "RPBE": 2.1, "ωB97M-V": 1.09}, {"member": "Cl", "note": "F* + SiCl₄ → Cl* + SiFCl₃. Si goes to a terminal F of the same Zr atom. Its starting surface lies 0.1 eV above its lowest form. Its own record lists a doubt.", "r²SCAN+rVV10": 0.17, "HSE06-D3(BJ)": 0.2, "rev-vdW-DF2": 0.32, "RPBE": 1.04, "ωB97M-V": 0.21}], "agreement": {"margin": 0.03, "all methods but RPBE": {"on_each_member's_sign": {"agree": 2, "disagree": 0}, "on_each_pair's_order": {"agree": 1, "disagree": 0}}, "all methods": {"on_each_member's_sign": {"agree": 2, "disagree": 0}, "on_each_pair's_order": {"agree": 1, "disagree": 0}}, "HSE06-D3(BJ) against r²SCAN+rVV10": {"on_each_member's_sign": {"agree": 2, "disagree": 0}, "on_each_pair's_order": {"agree": 1, "disagree": 0}, "mean_difference": 0.02, "mean_absolute_difference_as_percent_of_the_mean_size": 3.2, "mean_absolute_difference_in_changes_between_members_as_percent_of_their_mean_size": 2.2}, "rev-vdW-DF2 against r²SCAN+rVV10": {"on_each_member's_sign": {"agree": 2, "disagree": 0}, "on_each_pair's_order": {"agree": 1, "disagree": 0}, "mean_difference": 0.135, "mean_absolute_difference_as_percent_of_the_mean_size": 21.8, "mean_absolute_difference_in_changes_between_members_as_percent_of_their_mean_size": 3.3}, "ωB97M-V against r²SCAN+rVV10": {"on_each_member's_sign": {"agree": 2, "disagree": 0}, "on_each_pair's_order": {"agree": 1, "disagree": 0}, "mean_difference": 0.03, "mean_absolute_difference_as_percent_of_the_mean_size": 4.8, "mean_absolute_difference_in_changes_between_members_as_percent_of_their_mean_size": 2.2}, "RPBE against r²SCAN+rVV10": {"on_each_member's_sign": {"agree": 2, "disagree": 0}, "on_each_pair's_order": {"agree": 1, "disagree": 0}, "mean_difference": 0.95, "mean_absolute_difference_as_percent_of_the_mean_size": 153.2, "mean_absolute_difference_in_changes_between_members_as_percent_of_their_mean_size": 17.8}}}, {"quantity": "the adsorption energy, in eV", "methods_and_checks": ["A model of a step in thermal atomic layer etching. Materials and reagents are varied systematically, so this pair needn't be a known or workable etch. A star marks what is bound to the surface. Each gas is the one written molecule, though some would condense or form dimers, as those of Al and Ga do strongly. Plane-wave PAW DFT on slabs in the DFT code, with no zero-point terms. A learned potential proposed the structures, r²SCAN+rVV10 converged them, and any other method is a single point on those. This sort missed our check against the temperatures at which chlorosilanes begin to exchange Cl for F on fluoride powders, which tests only an order. Over 14 cases, the path's highest point over the free reagent in r²SCAN+rVV10 put 16 of 22 like pairs (73%) in the measured order, where the mark was 75% and chance gives 50%. No other reagent or sort of surface was tested. Si(CH₃)₄, which doesn't react, lay above SiCl₄ on 5 of the 5 fluorides that have both values, where the mark was 5 of 6. No single step's measured barrier was found. RPBE has no dispersion term, so can put a state that dispersion binds, as it does a large adsorbed molecule, far too high. The methods' agreement is therefore also counted without it. A search with twice the effort and another seed led DFT to a highest saddle or a product over 0.1 eV lower in 8 of 28 repeated cases (by up to 1.19 eV), and to another sort of outcome in 3. On bare oxides alone, it found a lower one in 4 of 7. "], "members": [{"member": "CH₃", "note": "F* + Si(CH₃)₄ → CH₃* + SiF(CH₃)₃. Its starting surface lies 0.1 eV above its lowest form. Its own record lists a doubt.", "r²SCAN+rVV10": -0.56, "HSE06-D3(BJ)": -0.55, "rev-vdW-DF2": -0.35, "RPBE": 0.58, "ωB97M-V": -0.54}, {"member": "Cl", "note": "F* + SiCl₄ → Cl* + SiFCl₃. Its starting surface lies 0.1 eV above its lowest form. Its own record lists a doubt.", "r²SCAN+rVV10": -0.6, "HSE06-D3(BJ)": -0.56, "rev-vdW-DF2": -0.38, "RPBE": 0.72, "ωB97M-V": -0.62}], "agreement": {"margin": 0.03, "all methods but RPBE": {"on_each_member's_sign": {"agree": 2, "disagree": 0}, "on_each_pair's_order": {"agree": 0, "disagree": 0, "too_close_to_tell": 1}}, "all methods": {"on_each_member's_sign": {"agree": 0, "disagree": 2}, "on_each_pair's_order": {"agree": 0, "disagree": 1}}, "HSE06-D3(BJ) against r²SCAN+rVV10": {"on_each_member's_sign": {"agree": 2, "disagree": 0}, "on_each_pair's_order": {"agree": 0, "disagree": 0, "too_close_to_tell": 1}, "mean_difference": 0.025, "mean_absolute_difference_as_percent_of_the_mean_size": 4.3, "mean_absolute_difference_in_changes_between_members_as_percent_of_their_mean_size": 75.0}, "rev-vdW-DF2 against r²SCAN+rVV10": {"on_each_member's_sign": {"agree": 2, "disagree": 0}, "on_each_pair's_order": {"agree": 0, "disagree": 0, "too_close_to_tell": 1}, "mean_difference": 0.215, "mean_absolute_difference_as_percent_of_the_mean_size": 37.1, "mean_absolute_difference_in_changes_between_members_as_percent_of_their_mean_size": 25.0}, "ωB97M-V against r²SCAN+rVV10": {"on_each_member's_sign": {"agree": 2, "disagree": 0}, "on_each_pair's_order": {"agree": 1, "disagree": 0}, "mean_difference": 0.0, "mean_absolute_difference_as_percent_of_the_mean_size": 3.4, "mean_absolute_difference_in_changes_between_members_as_percent_of_their_mean_size": 100.0}, "RPBE against r²SCAN+rVV10": {"on_each_member's_sign": {"agree": 0, "disagree": 2}, "on_each_pair's_order": {"agree": 0, "disagree": 1}, "mean_difference": 1.23, "mean_absolute_difference_as_percent_of_the_mean_size": 212.1, "mean_absolute_difference_in_changes_between_members_as_percent_of_their_mean_size": 450.0}}}, {"quantity": "the reaction energy, in eV", "methods_and_checks": ["A model of a step in thermal atomic layer etching. Materials and reagents are varied systematically, so this pair needn't be a known or workable etch. A star marks what is bound to the surface. Each gas is the one written molecule, though some would condense or form dimers, as those of Al and Ga do strongly. Plane-wave PAW DFT on slabs in the DFT code, with no zero-point terms. A learned potential proposed the structures, r²SCAN+rVV10 converged them, and any other method is a single point on those. This sort missed our check against the temperatures at which chlorosilanes begin to exchange Cl for F on fluoride powders, which tests only an order. Over 14 cases, the path's highest point over the free reagent in r²SCAN+rVV10 put 16 of 22 like pairs (73%) in the measured order, where the mark was 75% and chance gives 50%. No other reagent or sort of surface was tested. Si(CH₃)₄, which doesn't react, lay above SiCl₄ on 5 of the 5 fluorides that have both values, where the mark was 5 of 6. No single step's measured barrier was found. RPBE has no dispersion term, so can put a state that dispersion binds, as it does a large adsorbed molecule, far too high. The methods' agreement is therefore also counted without it. A search with twice the effort and another seed led DFT to a highest saddle or a product over 0.1 eV lower in 8 of 28 repeated cases (by up to 1.19 eV), and to another sort of outcome in 3. On bare oxides alone, it found a lower one in 4 of 7. "], "members": [{"member": "CH₃", "note": "F* + Si(CH₃)₄ → CH₃* + SiF(CH₃)₃. The surfaces before and after are each in the lowest form that was found with the ligand on that atom, and not the path's own. Any moves count from a rebuilt surface, 0.06 eV below the prepared one in r²SCAN+rVV10, in which the Zr atom has 6 F as neighbours. r²SCAN+rVV10 chose those forms, and in rev-vdW-DF2, RPBE and HSE06-D3(BJ) the path's own starting surface is lower. Its own record lists a doubt.", "r²SCAN+rVV10": 0.77, "rev-vdW-DF2": 0.65, "RPBE": 0.15, "HSE06-D3(BJ)": 0.59, "ωB97M-V": 0.81}, {"member": "Cl", "note": "F* + SiCl₄ → Cl* + SiFCl₃. The surfaces before and after are each in the lowest form that was found with the ligand on that atom, and not the path's own. Any moves count from a rebuilt surface, 0.06 eV below the prepared one in r²SCAN+rVV10, in which the Zr atom has 6 F as neighbours. r²SCAN+rVV10 chose those forms, and in rev-vdW-DF2, RPBE and HSE06-D3(BJ) the path's own starting surface is lower, and in rev-vdW-DF2, RPBE and HSE06-D3(BJ) the path's own product is lower. Its own record lists a doubt.", "r²SCAN+rVV10": -0.29, "rev-vdW-DF2": -0.2, "RPBE": -0.14, "HSE06-D3(BJ)": -0.25, "ωB97M-V": -0.24}], "agreement": {"margin": 0.03, "all methods but RPBE": {"on_each_member's_sign": {"agree": 2, "disagree": 0}, "on_each_pair's_order": {"agree": 1, "disagree": 0}}, "all methods": {"on_each_member's_sign": {"agree": 2, "disagree": 0}, "on_each_pair's_order": {"agree": 1, "disagree": 0}}, "rev-vdW-DF2 against r²SCAN+rVV10": {"on_each_member's_sign": {"agree": 2, "disagree": 0}, "on_each_pair's_order": {"agree": 1, "disagree": 0}, "mean_difference": -0.015, "mean_absolute_difference_as_percent_of_the_mean_size": 19.8, "mean_absolute_difference_in_changes_between_members_as_percent_of_their_mean_size": 19.8}, "HSE06-D3(BJ) against r²SCAN+rVV10": {"on_each_member's_sign": {"agree": 2, "disagree": 0}, "on_each_pair's_order": {"agree": 1, "disagree": 0}, "mean_difference": -0.07, "mean_absolute_difference_as_percent_of_the_mean_size": 20.8, "mean_absolute_difference_in_changes_between_members_as_percent_of_their_mean_size": 20.8}, "ωB97M-V against r²SCAN+rVV10": {"on_each_member's_sign": {"agree": 2, "disagree": 0}, "on_each_pair's_order": {"agree": 1, "disagree": 0}, "mean_difference": 0.045, "mean_absolute_difference_as_percent_of_the_mean_size": 8.5, "mean_absolute_difference_in_changes_between_members_as_percent_of_their_mean_size": 0.9}, "RPBE against r²SCAN+rVV10": {"on_each_member's_sign": {"agree": 2, "disagree": 0}, "on_each_pair's_order": {"agree": 1, "disagree": 0}, "mean_difference": -0.235, "mean_absolute_difference_as_percent_of_the_mean_size": 72.6, "mean_absolute_difference_in_changes_between_members_as_percent_of_their_mean_size": 72.6}}}]}